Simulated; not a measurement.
{"material": "amorphous Hf₅₇Ta₂₂Nb₁₃Al₈ oxide", "family": "amorphous high-κ oxides", "design": {"base": "Hf", "second": "Ta", "second_percent": 22, "third": "Nb", "third_percent": 13, "fourth": "Al", "fourth_percent": 8, "nitrogen": 0}, "nominal_atomic_percent": {"Al": 2.55, "Hf": 18.18, "Nb": 4.15, "O": 68.1, "Ta": 7.02}, "method": "One cell of this glass, which learned potentials quenched from the melt and DFT then relaxed. One cell's values scatter about the glass's. Springs kept the hot anions from pairing. So fast a quench leaves more disorder than a real glass has, and the composition may really crystallise or unmix. VASP then calculated the cells in r²SCAN+rVV10 at one k-point, without spin. A cell counts as relaxed if no force is over 0.15 eV/Å. A learned potential proposes how the ions follow a strain or a field, and directions in which it slides are pinned. That can leave one cell's modulus a fifth too high. The moduli are Voigt's averages, an upper bound. Neighbours are counted within 1.32 times the cation's usual distance to its three nearest anions, and their means are over the cations. The mean bond length averages each kind of bond's median. The formation energy is from the elements' crystals and molecules, whose runs had their own cutoff and k-meshes, with no correction. The electrons' responses are plain r²SCAN's. The spectrum is of independent electrons on a finer mesh, with the empty bands raised by HSE06's shift. Tauc's line is fitted where α is 30,000 to 200,000 per cm, and no gap is given where it ends well below the cells' lowest transitions. The index is at 633 nm, from ε∞ in a finite field, with that spectrum's dispersion.", "check_against_measurements": {"summary": "Against measurements on dense films and bulk glasses of oxides and oxynitrides, this method's mean error, and its root-mean-square error in a change, were: density 1% low and 5% (45 cases); Young's modulus 18% low and 21% (29 cases); index 1% high and 3% (34 cases); dielectric constant κ 3% low and 37% (76 cases); Tauc gap 13% low and 23% (31 cases, and 1 with no value). Over amorphous materials of all sorts, they were 1% high and 2% for 50 bond lengths, and 1% high and 13% for 53 coordination numbers. No formation energy or thermal conductivity was compared.", "properties": {"density": {"bar": "met", "least_change_taken_as_resolved": "12%"}, "Young's modulus": {"bar": "missed, with an error in a change of 21% (23% among films), against a bar of 11% and 64% for predicting no change", "least_change_taken_as_resolved": "26%"}, "refractive index": {"bar": "missed, with an error in a change of 4.1% among films, against a bar of 3.5% and 19% for predicting no change", "least_change_taken_as_resolved": "7%"}, "dielectric constant κ": {"bar": "missed, with an error in a change of 37% (45% among films), against a bar of 15% and 90% for predicting no change", "least_change_taken_as_resolved": "57%"}, "Tauc gap": {"bar": "missed, with an error in a change of 23%, against a bar of 9% and 39% for predicting no change", "least_change_taken_as_resolved": "26%"}, "mean bond length": {"bar": "missed, with an error in a change of 2.7% among films, against a bar of 2% and 22% for predicting no change", "least_change_taken_as_resolved": "4%"}, "mean coordination number": {"bar": "missed, with an error in a change of 13% (15% among films), against a bar of 10% and 69% for predicting no change", "least_change_taken_as_resolved": "17%"}}}, "atoms_in_the_cell": {"Al": 3, "Hf": 18, "Nb": 4, "O": 68, "Ta": 7}, "density_g_per_cm3": 8.297, "youngs_modulus_gpa": 142.093, "mean_coordination": 6.25, "mean_bond_length_angstrom": 2.052, "formation_energy_ev_per_atom": -3.392, "static_dielectric_constant": 21.131, "refractive_index": 2.142, "tauc_gap_ev": 4.052, "bulk_modulus_gpa": 121.801, "shear_modulus_gpa": 54.418, "electronic_dielectric_constant": 4.421, "hse06_gap_between_levels_at_gamma_ev": 4.127, "failures": [], "structure_from_the_learned_potential": {"cubic_cell_side_angstrom": 10.666, "positions_angstrom": {"Al": [[6.808, 10.61, 0.925], [3.136, 8.089, 3.913], [2.849, 3.586, 10.413]], "Hf": [[9.685, 1.723, 4.644], [4.038, 8.68, 1.294], [8.062, 2.709, 7.875], [4.345, 1.182, 2.193], [8.317, 2.649, 1.636], [5.984, 6.146, 2.111], [8.121, 7.063, 4.56], [0.908, 1.958, 1.557], [2.146, 5.634, 1.78], [9.037, 7.372, 8.11], [10.043, 10.5, 7.437], [5.721, 2.908, 10.269], [9.708, 7.058, 1.308], [10.419, 4.278, 10.013], [1.65, 10.66, 4.103], [2.115, 6.799, 9.323], [4.662, 4.369, 7.514], [4.081, 1.053, 6.728]], "Nb": [[3.621, 4.868, 4.547], [1.156, 3.499, 7.183], [6.469, 10.092, 8.208], [4.247, 7.453, 6.845]], "O": [[2.458, 7.975, 7.28], [6.502, 4.269, 8.445], [10.041, 8.876, 1.896], [6.525, 5.818, 4.166], [9.976, 2.592, 0.436], [10.213, 6.947, 4.63], [5.076, 3.623, 4.324], [0.182, 5.838, 2.517], [2.098, 2.038, 7.447], [8.136, 9.414, 7.789], [9.565, 8.286, 10.13], [10.127, 3.21, 2.96], [2.098, 1.848, 10.278], [6.456, 9.867, 10.082], [4.061, 5.415, 2.703], [6.617, 1.428, 8.643], [2.916, 4.15, 6.243], [7.133, 4.127, 2.35], [5.951, 4.885, 0.294], [1.532, 4.427, 8.901], [8.878, 5.269, 0.491], [8.77, 4.916, 4.394], [7.878, 2.152, 3.722], [5.751, 10.574, 6.439], [5.33, 0.829, 3.969], [7.545, 3.528, 6.115], [5.406, 8.417, 7.876], [1.949, 4.462, 3.689], [9.064, 5.25, 8.654], [2.516, 7.581, 2.219], [5.353, 7.4, 0.722], [2.855, 0.85, 5.286], [3.808, 10.653, 0.63], [4.083, 3.351, 9.148], [3.086, 5.492, 0.023], [7.803, 3.169, 10.198], [3.387, 9.816, 3.142], [4.274, 8.782, 5.387], [2.475, 1.592, 2.758], [0.436, 6.876, 8.071], [3.961, 0.191, 8.571], [4.14, 2.866, 0.957], [2.705, 8.588, 10.185], [0.912, 0.006, 0.622], [1.428, 3.846, 0.903], [2.838, 6.653, 4.996], [7.255, 8.945, 4.491], [6.317, 1.645, 1.156], [1.159, 10.297, 8.451], [0.644, 6.247, 0.068], [4.911, 7.854, 3.221], [8.786, 1.285, 6.618], [8.481, 0.373, 1.259], [0.121, 3.172, 5.458], [9.472, 0.301, 9.355], [0.707, 5.407, 6.038], [7.918, 7.005, 2.322], [4.955, 5.818, 6.06], [8.058, 6.874, 6.497], [7.353, 7.091, 9.305], [3.783, 6.124, 8.287], [10.206, 8.614, 6.68], [5.761, 9.9, 2.115], [10.143, 3.035, 8.233], [1.588, 8.723, 4.745], [5.076, 2.665, 6.705], [0.2, 0.338, 5.593], [0.014, 0.796, 3.109]], "Ta": [[7.443, 5.36, 9.826], [0.906, 7.386, 6.1], [6.981, 3.866, 4.341], [10.627, 4.895, 4.222], [5.567, 9.631, 4.157], [2.469, 0.016, 9.722], [9.839, 10.008, 0.305]]}}, "structure_relaxed_by_dft": {"cubic_cell_side_angstrom": 10.641, "positions_angstrom": {"Al": [[6.786, 10.591, 0.941], [3.129, 8.087, 3.915], [2.838, 3.588, 10.376]], "Hf": [[9.646, 1.713, 4.635], [4.035, 8.673, 1.299], [8.05, 2.695, 7.883], [4.34, 1.193, 2.205], [8.298, 2.652, 1.628], [5.966, 6.125, 2.109], [8.112, 7.035, 4.538], [0.924, 1.951, 1.531], [2.139, 5.632, 1.777], [9.014, 7.343, 8.081], [10.013, 10.477, 7.409], [5.697, 2.894, 10.247], [9.686, 7.049, 1.284], [10.411, 4.262, 9.993], [1.62, 10.637, 4.07], [2.113, 6.777, 9.295], [4.668, 4.343, 7.488], [4.072, 1.012, 6.683]], "Nb": [[3.633, 4.862, 4.536], [1.164, 3.49, 7.154], [6.448, 10.058, 8.202], [4.226, 7.432, 6.832]], "O": [[2.448, 7.973, 7.283], [6.49, 4.242, 8.429], [9.989, 8.872, 1.886], [6.501, 5.805, 4.157], [9.956, 2.578, 0.436], [10.199, 6.925, 4.616], [5.05, 3.603, 4.304], [0.175, 5.842, 2.506], [2.12, 2.033, 7.431], [8.122, 9.387, 7.777], [9.547, 8.275, 10.088], [10.103, 3.228, 2.964], [2.095, 1.846, 10.25], [6.458, 9.835, 10.077], [4.05, 5.407, 2.692], [6.587, 1.418, 8.628], [2.911, 4.142, 6.214], [7.107, 4.122, 2.346], [5.939, 4.882, 0.298], [1.554, 4.415, 8.882], [8.879, 5.231, 0.494], [8.741, 4.898, 4.403], [7.851, 2.15, 3.706], [5.773, 10.527, 6.399], [5.302, 0.85, 3.991], [7.511, 3.52, 6.123], [5.396, 8.387, 7.865], [1.943, 4.464, 3.67], [9.048, 5.23, 8.63], [2.508, 7.57, 2.225], [5.354, 7.392, 0.726], [2.812, 0.85, 5.265], [3.808, 0.006, 0.63], [4.074, 3.347, 9.122], [3.087, 5.483, 0.02], [7.782, 3.152, 10.173], [3.377, 9.802, 3.133], [4.242, 8.781, 5.391], [2.462, 1.588, 2.753], [0.439, 6.835, 8.05], [3.975, 0.165, 8.543], [4.12, 2.872, 0.956], [2.699, 8.58, 10.164], [0.917, 10.63, 0.602], [1.418, 3.846, 0.892], [2.83, 6.657, 5.019], [7.263, 8.917, 4.477], [6.298, 1.65, 1.166], [1.148, 10.28, 8.428], [0.649, 6.241, 0.068], [4.896, 7.842, 3.236], [8.765, 1.297, 6.599], [8.456, 0.392, 1.255], [0.139, 3.143, 5.442], [9.424, 0.338, 9.321], [0.712, 5.382, 6.02], [7.907, 6.968, 2.31], [4.951, 5.801, 6.034], [8.022, 6.85, 6.478], [7.343, 7.083, 9.299], [3.766, 6.091, 8.251], [10.189, 8.588, 6.681], [5.743, 9.894, 2.134], [10.139, 3.025, 8.225], [1.574, 8.708, 4.731], [5.043, 2.634, 6.679], [0.174, 0.318, 5.557], [10.633, 0.81, 3.07]], "Ta": [[7.429, 5.342, 9.803], [0.918, 7.357, 6.083], [6.971, 3.856, 4.342], [10.608, 4.871, 4.194], [5.568, 9.623, 4.187], [2.472, 0.002, 9.7], [9.804, 10.001, 0.286]]}}, "run_times": ["melt and quench on the learned potential PET-MAD-S 1.6 (with VASP's single points, to correct its pressure), 6 runs (100 to 104 atoms): 5,969 to 7,683 s each on 4 vCPUs (AMD EPYC).", "r²SCAN+rVV10 relaxation in VASP, 6 runs (100 to 104 atoms): 350 to 3,023 s each on 16 vCPUs (AMD EPYC, Intel Xeon).", "r²SCAN response to a field in VASP, 4 runs (100 to 103 atoms): 1,113 to 2,575 s each on 16 vCPUs (AMD EPYC, Intel Xeon).", "r²SCAN+rVV10 force constants in VASP, 4 runs (100 to 103 atoms): 650 to 1,456 s each on 16 vCPUs (AMD EPYC).", "r²SCAN+rVV10 elastic constants in VASP, 6 runs (100 to 104 atoms): 898 to 2,102 s each on 16 vCPUs (AMD EPYC, Intel Xeon).", "HSE06 levels in VASP, 4 runs (100 to 103 atoms): 271 to 309 s each on 16 vCPUs (AMD EPYC).", "r²SCAN optical spectrum in VASP, 4 runs (100 to 103 atoms): 517 to 947 s each on 16 vCPUs (AMD EPYC, Intel Xeon)."]}